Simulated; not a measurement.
{"material": "amorphous Ga₀.₉Si₀.₁O₁.₅₅ on monolayer MoTe₂", "family": "amorphous insulators on monolayer channels", "design": {"channel": "MoTe2", "host": "Ga", "guest": "Si", "share": 0.1, "nitrogen": 0}, "what": "one cell of amorphous Ga₀.₉Si₀.₁O₁.₅₅", "formula": "Ga44O76Si5", "method": "Quenched from the melt with the learned potential PET-MAD, which also gave the vibrations, and relaxed with its cell in r²SCAN (our DFT code). The gap with vibrations is from one snapshot, so its difference from the gap at rest is noisy. A gap is at Γ. It passes over one filled level for every 20 anions, and up to as many empty ones that are spread over fewer than ten atoms. The optical permittivity is from r²SCAN in VASP.", "check_against_measurements": {"summary": "This method failed its check, against 20 barriers for holes by photoemission on MoS₂ and WS₂ of one or more layers. A change of insulator was 1.31 eV off (root mean square), where 0.5 was allowed and predicting no change gives 1.28. The values were 1.0 eV off, and the worst, one each of TiO₂ and ZnO, 2.5 eV. Three changes of channel on silica were 0.95 eV off, against 0.57. Six conduction edges by internal photoemission were from 0.4 eV too low to 1.4 eV too high. These figures are from before hydrogen was tethered to the anions in the melt. The channel's gap, which the barrier for electrons subtracts, is unchecked, as are the density, the permittivity and the bonds.", "properties": {}}, "caveats": ["By our own rule, a cell is partly crystallised if its cations' strongest Bragg peak is over half a perfect crystal's. Glassy ones have 0.15 to 0.4 of it, and some lie between.", "The hybrid's gaps of these glasses can miss those of real films by about 2 eV either way. Silica's is 9.9 eV against a measured 8.9 (Afanas'ev and Stesmans, 2000)."], "quench_ps": 14.7, "partly_crystallised": false, "density_g_cm3": 4.433, "optical_permittivity_zz": 3.065, "gap_ev": {"r2scan": 2.964, "hse06": 4.127, "dielectric_dependent_pbe0": 5.65, "dielectric_dependent_pbe0_with_vibrations": 5.488}, "cations": {"Ga": {"anions_around": 4.409, "median_bond_angstrom": 1.883}, "Si": {"anions_around": 4.0, "median_bond_angstrom": 1.627}}, "largest_force_left_ev_angstrom": 0.064, "structure_from_learned_potential": {"lattice_angstrom": [[11.854, 0.0, 0.0], [0.0, 11.854, 0.0], [0.0, 0.0, 11.854]], "sites_fractional": [["Ga", 0.5444, 0.1271, 0.6815], ["O", 0.5478, 0.2569, 0.2943], ["O", 0.7741, 0.918, 0.3684], ["O", 0.4916, 0.3785, 0.0811], ["Ga", 0.8068, 0.4817, 0.32], ["Ga", 0.1047, 0.5708, 0.1373], ["O", 0.4755, 0.2329, 0.598], ["Ga", 0.1293, 0.294, 0.4553], ["Ga", 0.0338, 0.7436, 0.6], ["Ga", 0.7033, 0.2573, 0.3208], ["Ga", 0.5218, 0.2363, 0.0237], ["O", 0.0067, 0.0546, 0.3903], ["O", 0.733, 0.1337, 0.4189], ["O", 0.3238, 0.1358, 0.2327], ["O", 0.1251, 0.2345, 0.3107], ["Ga", 0.6583, 0.456, 0.7904], ["Ga", 0.248, 0.277, 0.2237], ["O", 0.0439, 0.3022, 0.913], ["Ga", 0.4772, 0.1263, 0.2459], ["Ga", 0.5367, 0.474, 0.526], ["O", 0.5125, 0.6267, 0.5585], ["Ga", 0.8025, 0.1019, 0.0943], ["O", 0.0964, 0.4054, 0.1423], ["O", 0.0501, 0.0246, 0.95], ["O", 0.6383, 0.0457, 0.5786], ["O", 0.7599, 0.7064, 0.5558], ["O", 0.1283, 0.6474, 0.2827], ["Si", 0.9209, 0.7193, 0.1294], ["O", 0.1523, 0.815, 0.6639], ["O", 0.9161, 0.3774, 0.2725], ["O", 0.9509, 0.6988, 0.7266], ["O", 0.3435, 0.8193, 0.7863], ["O", 0.6384, 0.128, 0.7988], ["Ga", 0.7305, 0.3779, 0.0789], ["O", 0.6295, 0.8094, 0.1894], ["O", 0.9512, 0.5898, 0.1484], ["O", 0.688, 0.4261, 0.2194], ["O", 0.5082, 0.1043, 0.0966], ["O", 0.9175, 0.5725, 0.3936], ["Ga", 0.2586, 0.0841, 0.0957], ["Ga", 0.043, 0.107, 0.2555], ["O", 0.3455, 0.3893, 0.2606], ["O", 0.6656, 0.2738, 0.984], ["Ga", 0.3324, 0.464, 0.3958], ["Ga", 0.6119, 0.7452, 0.5762], ["Ga", 0.514, 0.4112, 0.2362], ["Si", 0.2391, 0.7418, 0.7383], ["Ga", 0.3885, 0.3461, 0.8417], ["Ga", 0.4193, 0.0408, 0.8983], ["Ga", 0.036, 0.6139, 0.848], ["O", 0.5485, 0.8055, 0.7075], ["O", 0.1146, 0.5365, 0.9772], ["O", 0.423, 0.6358, 0.9315], ["O", 0.359, 0.8194, 0.2706], ["O", 0.2629, 0.2405, 0.5114], ["O", 0.2929, 0.0102, 0.9724], ["Ga", 0.2794, 0.6913, 0.2594], ["O", 0.8111, 0.7385, 0.051], ["O", 0.863, 0.4887, 0.6203], ["Ga", 0.9142, 0.9544, 0.4476], ["Ga", 0.7775, 0.3692, 0.5734], ["O", 0.5065, 0.4813, 0.3762], ["O", 0.3693, 0.8394, 0.5308], ["O", 0.0772, 0.5976, 0.5538], ["O", 0.5129, 0.5752, 0.1604], ["Ga", 0.9268, 0.4152, 0.8857], ["Ga", 0.7802, 0.8929, 0.2113], ["O", 0.2251, 0.2425, 0.0699], ["Ga", 0.3646, 0.6762, 0.5378], ["Ga", 0.5175, 0.5201, 0.0036], ["O", 0.0155, 0.3329, 0.5474], ["O", 0.8857, 0.382, 0.0479], ["O", 0.8478, 0.1459, 0.9493], ["O", 0.7116, 0.9742, 0.0919], ["Si", 0.7626, 0.1131, 0.5558], ["O", 0.434, 0.2051, 0.8986], ["Ga", 0.2715, 0.5938, 0.9588], ["O", 0.6261, 0.7397, 0.9449], ["Ga", 0.4371, 0.8734, 0.3864], ["Ga", 0.034, 0.941, 0.075], ["O", 0.7217, 0.6259, 0.3313], ["Si", 0.3533, 0.2944, 0.596], ["Si", 0.9697, 0.3452, 0.1551], ["O", 0.7905, 0.3624, 0.8165], ["O", 0.7788, 0.2262, 0.6263], ["Ga", 0.8203, 0.6269, 0.6776], ["O", 0.708, 0.6056, 0.782], ["Ga", 0.4216, 0.8926, 0.6699], ["Ga", 0.0743, 0.5621, 0.3999], ["O", 0.0391, 0.4729, 0.7749], ["Ga", 0.8418, 0.7119, 0.4028], ["O", 0.3847, 0.423, 0.5432], ["Ga", 0.4929, 0.7655, 0.8607], ["O", 0.1801, 0.6864, 0.8506], ["O", 0.2932, 0.6401, 0.6656], ["O", 0.3223, 0.6225, 0.3998], ["O", 0.8811, 0.7768, 0.251], ["Ga", 0.0034, 0.1642, 0.9694], ["O", 0.173, 0.4412, 0.4069], ["O", 0.8958, 0.5717, 0.9068], ["Ga", 0.6181, 0.6607, 0.2249], ["O", 0.5781, 0.8385, 0.4549], ["O", 0.7583, 0.2186, 0.1812], ["O", 0.5043, 0.9105, 0.9355], ["O", 0.5181, 0.4357, 0.8526], ["Ga", 0.1646, 0.3696, 0.9913], ["O", 0.9902, 0.208, 0.1319], ["O", 0.3046, 0.3161, 0.7206], ["O", 0.5082, 0.0122, 0.3501], ["Ga", 0.754, 0.6411, 0.9411], ["O", 0.856, 0.0185, 0.5746], ["O", 0.0288, 0.7882, 0.0789], ["Ga", 0.614, 0.867, 0.0379], ["O", 0.639, 0.4272, 0.6318], ["O", 0.955, 0.8038, 0.479], ["O", 0.6785, 0.5103, 0.9917], ["O", 0.7433, 0.3745, 0.4229], ["Ga", 0.6425, 0.9839, 0.4266], ["O", 0.1371, 0.015, 0.1693], ["Ga", 0.7415, 0.2166, 0.8588], ["Ga", 0.0205, 0.4637, 0.6232], ["O", 0.9077, 0.0003, 0.1644], ["O", 0.297, 0.433, 0.9356], ["O", 0.4298, 0.0312, 0.7334], ["O", 0.2565, 0.6237, 0.1165]]}, "structure_after_r2scan": {"lattice_angstrom": [[12.108, -0.026, -0.253], [-0.026, 11.725, 0.125], [-0.253, 0.125, 11.68]], "sites_fractional": [["Ga", 0.5437, 0.1237, 0.6824], ["O", 0.5505, 0.2577, 0.2918], ["O", 0.7728, 0.9167, 0.3682], ["O", 0.4937, 0.3761, 0.0765], ["Ga", 0.8139, 0.477, 0.3247], ["Ga", 0.1037, 0.5733, 0.1376], ["O", 0.4769, 0.236, 0.5993], ["Ga", 0.1328, 0.2961, 0.4552], ["Ga", 0.0361, 0.7442, 0.599], ["Ga", 0.7041, 0.2584, 0.32], ["Ga", 0.528, 0.2346, 0.0194], ["O", 0.0018, 0.0582, 0.3957], ["O", 0.7292, 0.1318, 0.4231], ["O", 0.3265, 0.1338, 0.2284], ["O", 0.1309, 0.2306, 0.3121], ["Ga", 0.6542, 0.4605, 0.7963], ["Ga", 0.248, 0.2732, 0.2238], ["O", 0.0359, 0.3046, 0.913], ["Ga", 0.4768, 0.1273, 0.2421], ["Ga", 0.5366, 0.474, 0.5251], ["O", 0.5144, 0.6255, 0.5632], ["Ga", 0.8041, 0.1017, 0.0951], ["O", 0.0954, 0.4055, 0.1441], ["O", 0.051, 0.0269, 0.953], ["O", 0.6369, 0.0419, 0.5829], ["O", 0.7597, 0.709, 0.5584], ["O", 0.1286, 0.6543, 0.282], ["Si", 0.9203, 0.718, 0.1302], ["O", 0.1561, 0.8168, 0.6575], ["O", 0.922, 0.3757, 0.2769], ["O", 0.9552, 0.7019, 0.7249], ["O", 0.345, 0.8193, 0.7837], ["O", 0.6348, 0.1243, 0.8056], ["Ga", 0.7342, 0.375, 0.0798], ["O", 0.6331, 0.805, 0.1899], ["O", 0.9525, 0.5874, 0.1489], ["O", 0.6948, 0.424, 0.2198], ["O", 0.5127, 0.1014, 0.0957], ["O", 0.9218, 0.5729, 0.3949], ["Ga", 0.2505, 0.0812, 0.0929], ["Ga", 0.0452, 0.1049, 0.2601], ["O", 0.3457, 0.3878, 0.2574], ["O", 0.6673, 0.2741, 0.9801], ["Ga", 0.3302, 0.466, 0.3899], ["Ga", 0.6144, 0.7436, 0.5838], ["Ga", 0.5112, 0.411, 0.234], ["Si", 0.242, 0.7406, 0.7343], ["Ga", 0.3838, 0.3514, 0.8429], ["Ga", 0.4146, 0.0418, 0.9], ["Ga", 0.0362, 0.6165, 0.8475], ["O", 0.5454, 0.8062, 0.709], ["O", 0.1125, 0.5394, 0.978], ["O", 0.42, 0.6355, 0.9336], ["O", 0.3589, 0.8252, 0.2641], ["O", 0.2677, 0.2407, 0.506], ["O", 0.2915, 0.0094, 0.9719], ["Ga", 0.2759, 0.699, 0.2578], ["O", 0.8138, 0.7411, 0.0453], ["O", 0.8641, 0.4884, 0.6196], ["Ga", 0.9091, 0.9581, 0.4515], ["Ga", 0.7726, 0.3683, 0.5837], ["O", 0.5107, 0.4855, 0.3722], ["O", 0.3711, 0.8404, 0.5256], ["O", 0.0795, 0.5977, 0.5555], ["O", 0.5183, 0.5716, 0.1568], ["Ga", 0.9221, 0.4186, 0.8844], ["Ga", 0.7806, 0.8897, 0.2107], ["O", 0.2153, 0.2407, 0.068], ["Ga", 0.3697, 0.6754, 0.5387], ["Ga", 0.5204, 0.5212, 0.0], ["O", 0.0247, 0.3319, 0.5478], ["O", 0.8846, 0.3835, 0.0485], ["O", 0.8471, 0.1452, 0.9486], ["O", 0.7123, 0.9742, 0.089], ["Si", 0.7585, 0.1088, 0.563], ["O", 0.4323, 0.2067, 0.8964], ["Ga", 0.2717, 0.5947, 0.9609], ["O", 0.6227, 0.7373, 0.9463], ["Ga", 0.4389, 0.8747, 0.3838], ["Ga", 0.0308, 0.9403, 0.0791], ["O", 0.7253, 0.6202, 0.3368], ["Si", 0.3563, 0.2958, 0.5939], ["Si", 0.9713, 0.3462, 0.158], ["O", 0.7863, 0.3657, 0.8144], ["O", 0.7774, 0.2211, 0.637], ["Ga", 0.825, 0.6263, 0.6813], ["O", 0.7076, 0.6113, 0.7763], ["Ga", 0.4207, 0.8943, 0.667], ["Ga", 0.0756, 0.5652, 0.3993], ["O", 0.0349, 0.4745, 0.7766], ["Ga", 0.8407, 0.7099, 0.4069], ["O", 0.3871, 0.4256, 0.5386], ["Ga", 0.4889, 0.765, 0.8615], ["O", 0.1835, 0.6842, 0.8462], ["O", 0.2961, 0.6397, 0.6637], ["O", 0.3265, 0.6248, 0.3966], ["O", 0.8792, 0.7722, 0.2513], ["Ga", 0.9995, 0.1652, 0.9712], ["O", 0.1744, 0.4446, 0.4017], ["O", 0.8938, 0.5761, 0.901], ["Ga", 0.6186, 0.6557, 0.2314], ["O", 0.5786, 0.8347, 0.4547], ["O", 0.7603, 0.2162, 0.183], ["O", 0.4989, 0.9095, 0.9374], ["O", 0.5126, 0.4415, 0.8474], ["Ga", 0.1586, 0.3722, 0.989], ["O", 0.9876, 0.2073, 0.135], ["O", 0.3052, 0.3185, 0.7156], ["O", 0.5099, 0.0131, 0.3495], ["Ga", 0.753, 0.6446, 0.9371], ["O", 0.8516, 0.0139, 0.5802], ["O", 0.0271, 0.7866, 0.0823], ["Ga", 0.6123, 0.8668, 0.0382], ["O", 0.6388, 0.4259, 0.6349], ["O", 0.9519, 0.8056, 0.4791], ["O", 0.6789, 0.5084, 0.9829], ["O", 0.7508, 0.3695, 0.4276], ["Ga", 0.6439, 0.9803, 0.4263], ["O", 0.1362, 0.0131, 0.1753], ["Ga", 0.7405, 0.2167, 0.8549], ["Ga", 0.0192, 0.4626, 0.6223], ["O", 0.9087, 0.9966, 0.1648], ["O", 0.2897, 0.4337, 0.9337], ["O", 0.4271, 0.0327, 0.7318], ["O", 0.2549, 0.6245, 0.1183]]}, "run_times": ["r²SCAN and HSE06 on the channel in our DFT code, 2 runs (3 to 12 atoms): 17 to 235 s each on 16 vCPUs (AMD EPYC, Intel Xeon).", "melt, quench and vibrations of the glass with PET-MAD, 6 runs (125 atoms): 2,671 to 3,158 s each on 4 vCPUs (AMD EPYC).", "r²SCAN relaxation of the glass in our DFT code, 6 runs (125 atoms): 157 to 601 s each on 16 vCPUs (AMD EPYC, Intel Xeon).", "levels of the glass in our DFT code, once with HSE06 and twice with dielectric-dependent PBE0, 6 runs (125 atoms): 372 to 672 s each on 16 vCPUs (AMD EPYC).", "melt and quench of the film with PET-MAD, 16 runs (183 atoms): 2,686 to 5,617 s each on 4 vCPUs (AMD EPYC).", "relaxation of the sheet on the film with PET-MAD and D3, 16 runs (219 atoms): 542 to 863 s each on 4 vCPUs (AMD EPYC).", "r²SCAN+rVV10 relaxation of the stack in our DFT code, 16 runs (219 atoms): 113 to 386 s each on 16 vCPUs (AMD EPYC, Intel Xeon)."]}